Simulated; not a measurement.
{"material": "a (110) superlattice of perovskite SrTiO₃ and CaTiO₃, with 2 and 2 planes of cations in turn, stress-free", "wanted": "its permittivity, soft modes and gap, as a capacitor's dielectric", "series": ["a (110) superlattice of perovskite SrTiO₃ and another oxide, with 2 and 2 planes of cations in turn, stress-free: that oxide changes", "a (110) superlattice of perovskite SrTiO₃ and CaTiO₃, stress-free: the number of planes of each changes", "a (hkl) superlattice of perovskite SrTiO₃ and CaTiO₃, with 2 and 2 planes of cations in turn, stress-free: the layers' plane changes"], "method": "Plane-wave PAW DFT in VASP 6.6.1 (a patched build, r10), at 0 K and without spin, in a neutral periodic cell, Sr₈Ca₈Ti₁₆O₄₈. It has a cutoff of 600 eV, mostly the GW potentials, a correction for Pulay stress, and 4 k-points, moved a quarter of a step off Γ. The learned potential PET-MAD searched for distortions from 34 shaken starts, and PBEsol relaxed its lowest 3 minima and went on from the lowest. Each functional relaxed the atoms and the lattice itself, and went on downhill wherever a vibration at Γ was unstable, alone or with a strain, whose stiffness was taken from the learned potential. So only distortions with this cell's period were tried. PBEsol then relaxed the cell again from forms in which some or all of its oppositely polarised chains of octahedra were made parallel. None ended in another form of this phase that was clearly lower. Force constants are by central differences: along all 237 directions in PBEsol, and along the soft and polar ones (33 in r²SCAN+rVV10 and 41 in the LDA) in the others, with PBEsol's between the rest. Optical permittivities and Born charges are by perturbation theory, which VASP doesn't have for meta-GGAs. So each permittivity that is labelled r²SCAN+rVV10 has that functional's structure and forces, but PBEsol's optical part and Born charges on that structure. For fields of 1 MV/cm, the atoms are relaxed at fixed strain under the field's forces on their zero-field Born charges, with the symmetry that the field leaves. Gaps are on a finer mesh through Γ. A hybrid's is for the r²SCAN+rVV10 structure, as PBEsol's gap there plus the hybrid's change from it on a coarse mesh. The dielectric-dependent hybrid is PBE0 with its share of exact exchange set to 1 over PBEsol's mean optical permittivity there.", "definitions": "Permittivities are relative and at fixed strain, for one domain with classical ions at 0 K, and have no part from moving walls, hopping defects or carriers. a, b and c are the conventional axes of the ideal perovskite structure, as this cell deforms them. Where it shears them, values along a, b and c are along the three perpendicular directions that lie nearest to them. A mean is a third of the trace. A numerical range is for every force constant being 0.1 eV/Å² stiffer or softer, and a permittivity is given as over a value where a direction that carries a dipole is too flat to resolve. The permittivity between two fields is the change in electric displacement over the change in field, each applied to the relaxed cell. An axis's soft mode is the lowest transverse vibration that gives at least a tenth of the ions' permittivity along it, or else the one that gives most. Where several give about a tenth, a slight change in the forces can change which that is. A negative frequency is an imaginary one. A polar distortion is one that allows a polarisation which the ions on their ideal sites wouldn't, and may be only a dopant's off-centring. Shifts are from the nearest ideal sites, less the anions' mean shift. Their polarisation has no part from the electrons, and includes that of the atoms that move around a dopant or vacancy, which isn't ferroelectricity. Space groups hold within 0.012 Å, and coordinations are Hoppe's effective ones. A cell's framework is the bonds of the cations on Ti's sites, up to 1.3 times each one's mean length. The cell counts as its phase while it keeps most of the ideal framework's bonds, gains few others, and keeps roughly its shape, so it may be tilted, distorted, or rebuilt around a dopant.", "known_errors": ["Against measurements, where the first method is judged by marks that were set beforehand. In these checks alone, a cell with any polar distortion counts as having a 1/ε of 0, since none of the measured crystals is ferroelectric.", "1/ε of titanates and KTaO₃ at room temperature, in r²SCAN+rVV10, PBEsol and the LDA: 5 values are off by a mean 46%, 61% and 32%, or with signs −43%, −61% and −12% (mark 20%). That misses. Scored again afterwards, with each polar cell's own permittivity: 5 values are off by a mean 36%, 42% and 32%, or with signs −33%, −41% and −12%.", "1/ε of rutile, titanates and BaZrO₃ under 50 K, in r²SCAN+rVV10, PBEsol and the LDA: 6 values are off by a mean 32%, 49% and 31%, or with signs −27%, −49% and −2.7% (mark 20%). That misses.", "1/ε between undoped oxides or their axes, in r²SCAN+rVV10, PBEsol and the LDA: 20 changes are off by 23%, 24% and 26% of their mean size (mark 50%); the sign is right in 20, 20 and 20 of 20 (mark 80%). That passes. Scored again afterwards, with each polar cell's own permittivity: 20 changes are off by 24%, 26% and 26% of their mean size; the sign is right in 20, 19 and 20 of 20.", "Whether a crystal, alloy or strained film is ferroelectric when cold, in r²SCAN+rVV10, PBEsol and the LDA: it's right in 17, 15 and 17 of 19 (mark 80%). That passes.", "SrTiO₃'s permittivity between ±1 MV/cm at room temperature, from a fit that is probably extrapolated, and which of two directions in rutile a field lowers more, in r²SCAN+rVV10, PBEsol and the LDA: 1 value is off by 39%, 54% and 17%, or with signs 39%, 54% and 17% (mark 30%); the sign is right in 1, 1 and 1 of 1 (mark 100%). That misses.", "Undoped oxides' soft modes at room temperature, in r²SCAN+rVV10, PBEsol and the LDA: 11 values are off by a mean 17%, 27% and 15%, or with signs −14%, −27% and −9% (mark 15%). That misses.", "Undoped oxides' lattice constants at room temperature, in r²SCAN+rVV10, PBEsol and the LDA: 12 values are off by a mean 0.2%, 0.3% and 1.2%, or with signs −0.2%, −0.3% and −1.2% (mark 0.5%). That passes.", "Undoped oxides' optical permittivity, which for the first method is PBEsol's on its structure, in r²SCAN+rVV10, PBEsol and the LDA: 7 values are off by a mean 15%, 16% and 15%, or with signs 15%, 16% and 15% (mark 10%). That misses.", "Undoped oxides' gaps, mostly optical ones, in HSE06, the dielectric-dependent hybrid, r²SCAN+rVV10, PBEsol and the LDA: 18 values are off by a mean 8%, 6%, 29%, 42% and 40%, or with signs −2.6%, 3.0%, −29%, −42% and −40% (mark 10%); 11 changes are off by 38%, 20%, 38%, 48% and 43% of their mean size (mark 50%); the sign is right in 10, 11, 10, 9 and 10 of 11 (mark 80%). That passes.", "No superlattice has a check against measurements.", "Undoped SrTiO₃ is slightly ferroelectric here in r²SCAN+rVV10 and PBEsol, but not in the LDA, so a change that undoes this can raise its permittivity. The real crystal isn't polar even when cold, because of its ions' quantum motion, which is left out here.", "A ferroelectric cell's permittivity is that of one frozen domain. So a dopant or strain that makes it more polar can lower it here, and yet raise it at room temperature, by bringing the Curie point nearer. No such permittivity has a check against measurements.", "A finer k-mesh moved a soft mode's force constant by up to 0.1 eV/Å² in rutile, anatase and SrTiO₃, which is about 3% of a permittivity of 100, and 30% of one of 1,000. Equivalent axes can differ by as much. Four cases were repeated whole on finer meshes, which moved their gaps by under 1%.", "In the first 63 repeats in Quantum ESPRESSO, with other potentials, PBEsol's 1/ε differed by a median 3%. Soft crystals differed more: KTaO₃'s permittivity was about 330 here and 2,500 there, and BaO's 109 and 75.", "The learned potential slightly favours polar forms. Of the first 135 cells that were searched again from another seed, two ended lower, by 1 and 4 meV per formula unit. "], "doubts": ["Some of these results are doubtful; see the notes after them."], "principal_static_permittivities": {"r²SCAN+rVV10": [205, 520, 750], "LDA": [226, 258, 298]}, "optical_permittivity_along_a_b_c": {"LDA": [6.31, 6.3, 6.26]}, "its_share_of_the_ions'_permittivity": {"r²SCAN+rVV10": [0.9, 0.95, 0.43], "LDA": [0.52, 0.69, 0.67]}, "gap_eV": {"r²SCAN+rVV10": 2.64, "LDA": 2.28, "HSE06": 3.79, "dielectric-dependent hybrid": 3.7}, "dielectric-dependent_hybrid's_share_of_exact_exchange": 0.16, "space_group": {"r²SCAN+rVV10": "P-1", "PBEsol": "P-1", "LDA": "P-1"}, "a_b_c_A": {"r²SCAN+rVV10": [3.847, 3.857, 3.864], "LDA": [3.804, 3.816, 3.82]}, "angles_deg": {"r²SCAN+rVV10": [90.1, 90.1, 90.0], "LDA": [90.3, 90.1, 90.0]}, "volume_per_formula_unit_A3": {"r²SCAN+rVV10": 57.33, "LDA": 55.46}, "what_explains_them_in_r²SCAN+rVV10": {"by_element": {"Sr": {"shortest_bond_A": 2.476, "coordination": 10.2, "largest_shift_A": 0.08}, "Ca": {"shortest_bond_A": 2.362, "coordination": 8.4, "largest_shift_A": 0.2}, "Ti": {"shortest_bond_A": 1.88, "coordination": 5.9, "largest_shift_A": 0.08}, "O": {"largest_shift_A": 0.45}}, "framework's_bonds": {"ideal": 96, "lost": 0, "new": 0}, "valence_edge": {"elements'_shares": {"O": 0.96}}, "conduction_edge": {"elements'_shares": {"Ti": 0.94}}}, "changes": {"from": "perovskite SrTiO₃, stress-free", "the gap, in eV": {"r²SCAN+rVV10": 0.26, "LDA": 0.3, "HSE06": 0.3, "dielectric-dependent hybrid": 0.28, "methods_agree_on_the_sign": "yes"}}, "r²SCAN+rVV10_structure": {"cell_A": [[-0.004, -0.01, 7.729], [7.692, 7.711, -0.014], [-7.697, 7.715, -0.005]], "fractional_positions": {"Sr": "0.9961 0.0060 0.5028; 0.4970 0.0045 0.5035; 0.9924 0.2524 0.7518; 0.4947 0.2552 0.7539; 0.0076 0.9976 0.9982; 0.5053 0.9948 0.9961; 0.0039 0.2440 0.2472; 0.5030 0.2455 0.2465", "Ca": "0.0204 0.4931 0.4941; 0.5103 0.4908 0.4899; 0.0155 0.7436 0.7396; 0.5232 0.7446 0.7445; 0.9845 0.5064 0.0104; 0.4768 0.5054 0.0055; 0.9796 0.7569 0.2559; 0.4897 0.7592 0.2601", "Ti": "0.2524 0.9948 0.7503; 0.7554 0.9966 0.7524; 0.2480 0.9959 0.2485; 0.7467 0.9970 0.2502; 0.2533 0.2530 0.4998; 0.7520 0.2541 0.5015; 0.2572 0.5051 0.7515; 0.7582 0.5046 0.7483; 0.2446 0.2534 0.9976; 0.7476 0.2552 0.9997; 0.2457 0.5051 0.2501; 0.7431 0.5023 0.2488; 0.2569 0.7477 0.5012; 0.7543 0.7449 0.4999; 0.2418 0.7454 0.0017; 0.7428 0.7449 0.9985", "O": "0.9984 0.0196 0.7491; 0.4982 0.9705 0.7500; 0.2706 0.1132 0.8840; 0.7294 0.1368 0.8660; 0.9984 0.9969 0.2315; 0.4983 0.9902 0.2709; 0.0016 0.2531 0.5185; 0.2715 0.1361 0.6332; 0.2380 0.1144 0.3840; 0.5017 0.2598 0.4791; 0.7319 0.1155 0.6160; 0.7620 0.1356 0.3660; 0.0001 0.5076 0.7133; 0.2295 0.3616 0.8590; 0.2774 0.3954 0.6092; 0.4999 0.5055 0.7855; 0.7852 0.3911 0.8866; 0.7272 0.3656 0.6379; 0.2111 0.6044 0.8972; 0.7889 0.6456 0.8528; 0.0016 0.2304 0.0009; 0.2681 0.1345 0.1340; 0.5018 0.2795 0.0000; 0.7285 0.1139 0.1168; 0.0033 0.5364 0.2459; 0.2217 0.3663 0.3628; 0.2264 0.3933 0.1099; 0.5032 0.4743 0.2548; 0.7790 0.3956 0.3909; 0.7782 0.3633 0.1387; 0.9967 0.7136 0.5041; 0.2785 0.6489 0.6509; 0.2791 0.6052 0.3972; 0.4968 0.7757 0.4952; 0.7014 0.6112 0.6090; 0.7209 0.6448 0.3528; 0.2148 0.8589 0.8634; 0.2218 0.8867 0.6113; 0.7705 0.8884 0.8910; 0.7736 0.8567 0.6401; 0.9999 0.7424 0.0367; 0.2986 0.6388 0.1410; 0.5001 0.7445 0.9645; 0.7215 0.6011 0.0991; 0.2210 0.8544 0.3591; 0.2728 0.8844 0.1121; 0.7783 0.8837 0.3872; 0.7226 0.8546 0.1408"}}, "notes_on_the_results": {"doubts": ["In r²SCAN+rVV10 and PBEsol a vibration that carries a dipole is so soft that the static permittivity normal to the layers is uncertain by more than 20%.", "The functionals differ more than twofold on the static permittivity normal to the layers."]}, "run_times": ["a search with the learned potential PET-MAD, 3 runs (20 to 80 atoms): 93 to 527 s each on 16 vCPUs (AMD EPYC, Intel Xeon).", "PBEsol relaxation in VASP, 14 runs (80 atoms): 692 to 2,063 s each on 32 vCPUs (AMD EPYC, Intel Xeon).", "PBEsol forces on displaced atoms in VASP, 31 runs (80 atoms): 2,401 to 5,951 s each on 32 vCPUs (AMD EPYC, Intel Xeon).", "r²SCAN+rVV10 relaxation in VASP (80 atoms): 2,508 s on 32 vCPUs (AMD EPYC).", "PBEsol permittivity and Born charges by perturbation theory in VASP, 2 runs (80 atoms): 7,735 to 11,080 s each on 32 vCPUs (AMD EPYC).", "r²SCAN+rVV10 forces on displaced atoms in VASP, 22 runs (80 atoms): 1,148 to 2,989 s each on 32 vCPUs (AMD EPYC, Intel Xeon).", "a relaxation under constant forces in VASP, with no result as it passed its time limit: 7,204 s on 32 vCPUs (Intel Xeon).", "r²SCAN+rVV10 relaxation under constant forces in VASP, 5 runs (80 atoms): 4,271 to 5,672 s each on 32 vCPUs (AMD EPYC).", "PBEsol relaxation under constant forces in VASP, 3 runs (80 atoms): 1,389 to 1,723 s each on 32 vCPUs (AMD EPYC, Intel Xeon).", "LDA relaxation in VASP, 2 runs (80 atoms): 890 to 1,344 s each on 32 vCPUs (AMD EPYC).", "LDA forces on displaced atoms in VASP, 8 runs (80 atoms): 977 to 3,081 s each on 32 vCPUs (AMD EPYC).", "LDA permittivity and Born charges by perturbation theory in VASP (80 atoms): 11,143 s on 32 vCPUs (AMD EPYC).", "LDA relaxation under constant forces in VASP, 2 runs (80 atoms): 1,267 to 1,365 s each on 32 vCPUs (AMD EPYC, Intel Xeon).", "r²SCAN+rVV10 levels on a fine mesh in VASP (80 atoms): 1,401 s on 32 vCPUs (AMD EPYC).", "PBEsol levels on a fine mesh in VASP, 2 runs (80 atoms): 1,109 to 1,311 s each on 32 vCPUs (AMD EPYC, Intel Xeon).", "LDA levels on a fine mesh in VASP (80 atoms): 1,211 s on 32 vCPUs (Intel Xeon).", "HSE06 single point in VASP, 3 runs (20 to 80 atoms): 371 to 1,825 s each on 32 vCPUs (AMD EPYC).", "dielectric-dependent hybrid single point in VASP (80 atoms): 2,562 s on 32 vCPUs (AMD EPYC).", "PBEsol relaxation in VASP, 4 runs (20 atoms): 103 to 316 s each on 16 vCPUs (AMD EPYC, Intel Xeon).", "PBEsol forces on displaced atoms in VASP, 4 runs (20 atoms): 582 to 1,289 s each on 16 vCPUs (AMD EPYC).", "r²SCAN+rVV10 relaxation in VASP, 3 runs (20 atoms): 293 to 1,237 s each on 16 vCPUs (AMD EPYC).", "PBEsol permittivity and Born charges by perturbation theory in VASP, 2 runs (20 atoms): 872 to 1,308 s each on 16 vCPUs (AMD EPYC).", "r²SCAN+rVV10 forces on displaced atoms in VASP, 6 runs (20 atoms): 498 to 1,066 s each on 16 vCPUs (AMD EPYC, Intel Xeon).", "LDA relaxation in VASP, 2 runs (20 atoms): 141 to 856 s each on 16 vCPUs (AMD EPYC).", "LDA forces on displaced atoms in VASP, 4 runs (20 atoms): 135 to 623 s each on 16 vCPUs (AMD EPYC).", "PBEsol levels on a fine mesh in VASP, 2 runs (20 atoms): 107 to 176 s each on 16 vCPUs (AMD EPYC, Intel Xeon)."]}